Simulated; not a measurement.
{"formula": "NiCo4S8", "space_group": "F-43m", "property": "orbital make-up of the electronic states", "method": {"name": "r²SCAN, with Löwdin's projections of the states", "program": "our DFT code", "known_error": "In our tests on 61 crystals, our DFT code and VASP agreed within 0.05 eV on a centre and 1 point on a share nine times in ten, but another choice of orbitals often changes a share by 10 to 60% of itself, and typically moves a centre by 0.1 eV, or by 0.3 for an early metal's d and 0.7 for a metal's p."}, "notes": ["Our DFT code projects the states on free atoms' orbitals, made orthogonal by Löwdin's method, and our own script averages over energy, so counts and shares are approximate.", "A shell's centre is the mean energy of the middle 80% of its filled states, over all its element's atoms, and its marks are the means around their 10% and 90% points. Its count includes its share of the bonds, so a formally empty shell has one too.", "Energies are from the Fermi level, and states are counted down to −12 eV, or −17 for S 3p. A shell may have gaps between its marks, so its centre is a mean and needn't be a level. Weight in a distant band can pull a mark far out, and the centre too.", "Densities of states are of both spins, and are converged to about 5%, except beside narrow peaks and in dips. Those at the Fermi level are averaged over about 0.1 eV, so beside a steep edge they take in its tail.", "The rest of the states lies in shells that aren't named, such as most elements' outer s, or in no orbital, as between the atoms. Most metals' empty p shells aren't projected on, so their neighbours' counts and shares take in part of that weight.", "The remaining notes are on the crystal's structure and ground state.", "Without a U, r²SCAN can turn an insulating sulfide or selenide with moments into a metal, as r²SCAN did GaV₄S₈ in our tests, though most such metals had no gap in HSE06 either."], "caution": "The crystal's structure or ground state is in some doubt; see the notes after the results.", "structure": {"cell": {"a": 9.316}, "sites": [["Ni", "4a", 0, 0, 0], ["Co", "16e", 0.3782, 0.3782, 0.3782], ["S", "16e", 0.134, 0.134, 0.134], ["S", "16e", 0.6146, 0.6146, 0.6146]], "relaxed_in": "r²SCAN", "starting_structure": "a calculated one from the Alexandria database"}, "values": {"filled_shells": {"Ni 3d": {"electrons_per_atom": 8.6, "centre_eV": -2.25, "lower_mark_eV": -4.5, "upper_mark_eV": -0.7}, "Co 3d": {"electrons_per_atom": 7.6, "centre_eV": -1.94, "lower_mark_eV": -4.5, "upper_mark_eV": -0.6}, "S 3p": {"electrons_per_atom": 4.4, "centre_eV": -3.9, "lower_mark_eV": -6.2, "upper_mark_eV": -1.1}}, "states_at_the_fermi_level_per_eV_per_atom": 0.43, "mean_states_per_eV_per_atom_in_ranges_from_the_fermi_level": {"−1.5 to 0 eV": 1.22, "−0.3 to 0 eV": 0.54, "0 to 0.3 eV": 0.55, "0 to 1.5 eV": 0.3}, "shares_at_the_fermi_level_percent": {"S 3p": 48, "Co 3d": 31, "Ni 3d": 17, "the rest": 4}, "states_at_the_fermi_level_per_eV_per_atom_of_its_element": {"Ni 3d": 0.96, "Co 3d": 0.43, "S 3p": 0.34}}, "ground_state": {"method": "r²SCAN", "program": "our DFT code", "energy_above_hull_meV_per_atom": 52, "magnetic_order": "antiferromagnetic", "kind_of_order_is_decided_in_this_method": false}, "notes_on_the_results": {"notes": ["Within 1.5 eV of the Fermi level the density of states, per eV and atom and averaged over about 0.1 eV, is highest (2.68) at −1.15 eV. It stays above half of that from −1.33 to −0.93 eV. Unaveraged, it is under 0.002, as in a gap or a very light band, from about +0.67 to +1.02 eV.", "The remaining notes are on the crystal's structure and ground state.", "The magnetic order is undecided, since the lowest states are too close to rank with confidence. Only some starts reach its moments, and DFT often gives such a metal moments that the real one lacks, so this one's may not be real."]}, "run_times": {"this_property": ["Our DFT code, r²SCAN single point with density of states (26 atoms, 7×7×7 k-mesh, 12×12×12 k-mesh for the density of states, spin-polarised): 6.6 min on 16 vCPUs (AMD EPYC)."]}}